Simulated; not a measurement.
{"formula": "BaNiZnGa2", "space_group": "P4/mmm", "property": "optical response and colour of a metal", "method": {"name": "r²SCAN", "program": "dft", "known_error": "In our tests on 21 metals, its reflectance near 633 nm missed the measured one by 4 percentage points in the median, but by 19 to 28 in copper, TiN and AuAl₂, and in an earlier test by 38 in VN."}, "notes": ["The spectrum is that of independent particles, without local fields or spin–orbit coupling. The free electrons' damping isn't calculated, but taken as 0.1 eV. The transitions between bands are smeared by 0.1 eV, and their lifetimes, which would smooth peaks and dips, are left out.", "A reflectance is a flat surface's at normal incidence, and the colour is that of its mirror reflection in daylight. They and ε are means over polarisations. The film is free-standing and has that mean ε, and the sunlight is AM1.5G. The sphere is far smaller than the wavelength, and a value for a range is a mean over photon energy.", "The lowest plasmon is taken as the first energy at which ε₁ rises through zero with an ε₂ under 2, or under 5 if that zero is sharp. The strongest peak of energy loss can lie far higher. Over 8 eV ε₁ often grazes zero, so the plasmon can be many eV wide, and another zero could have counted. Its energy hasn't been tested against measurement."], "structure": {"cell": {"a": 4.669, "c": 4.792}, "sites": [["Ba", "1a", 0, 0, 0], ["Ni", "1d", 0.5, 0.5, 0.5], ["Zn", "1c", 0.5, 0.5, 0], ["Ga", "2e", 0, 0.5, 0.5]], "relaxed_in": "r²SCAN", "starting_structure": "a calculated one from the Alexandria database"}, "values": {"unscreened_plasma_energy_of_free_electrons_eV": 2.99, "least_unscreened_plasma_energy_over_polarisations_eV": 2.68, "polarisation_of_plasmon_and_onset": "across c", "lowest_plasmon_eV": 12.18, "interband_onset_eV": null, "reflectance_percent": {"450 nm": 56, "550 nm": 60, "633 nm": 58, "650 nm": 57}, "permittivity_at_633_nm": {"ε1": 4.0, "ε2": 30}, "interband_ε2": {"0.5 eV": 27, "0.75 eV": 23, "1 eV": 31, "1.25 eV": 29, "1.5 eV": 21, "2 eV": 30, "3 eV": 14, "5 eV": 5.7}, "colour_CIELAB": {"L*": 82, "a*": -1, "b*": 3, "C*": 3}, "sunlight_absorbed_by_an_opaque_piece_percent": 44, "daylight_through_a_10_nm_film_percent": 18, "width_of_hyperbolic_range_eV": 0.0, "absorption_of_a_small_sphere_in_water_um2_per_um3": {"400 to 700 nm": 13, "700 to 1350 nm": 4.6}, "mean_interband_ε2_from_800_to_2500_nm": 26}, "ground_state": {"method": "r²SCAN", "program": "dft", "energy_above_hull_meV_per_atom": 125, "magnetic_order": "none"}, "notes_on_the_results": {"notes": ["The free electrons' plasma energy is 2.99 eV (3.1 across c and 2.7 along c). The plasmon is given for light polarised across c, where the crystal conducts best. That polarisation's ε₁ first rises through zero at 0.61 eV, but with an ε₂ of 30 that is too damped to count as a plasmon. The lowest zero that is sharp, or has little loss, is the plasmon at 12.18 eV.", "Up to 8 eV, the mean ε₂ of the transitions between bands has local peaks of 31 at 1.1 eV and 30 at 2.0 eV. For light polarised across c, the ε₂ of the transitions between bands is already over 1 at 0.3 eV, the lowest energy that is looked at, so no onset is given. A clear window, in which it stays under 1 just above the plasmon, is looked for only where the plasmon lies under 5 eV.", "At 633 nm, by axis, ε is −1.2 + 35i across c and 15 + 21i along c. Depending on the polarisation, it reflects 63% across c and 50% along c, a contrast of 13 points.", "The absorption of a small sphere of it in water has no strong, clear peak between 0.5 and 5 eV, but rises to 89 μm² per μm³ by 5 eV. The sphere's plasmon needs ε₁ near −3.5 and a small ε₂.", "From 1.94 eV to 2.39 eV, ε₁ is negative for one polarisation and positive for another, and that is the widest of several such stretches. But to count as hyperbolic it has to be larger in size than ε₂ in both, and no such range is 0.05 eV wide. Within that stretch it comes nearest at 2.15 eV, where ε is −7.8 + 26i across c and 7.9 + 26i along c."]}, "run_times": {"this_property": ["r²SCAN single point with independent-particle optics (5 atoms, 588 k-points, 294-point k-mesh for the optics, 75 bands, k·p interpolation between the k-points): 50 s on 4 vCPUs (Intel Xeon)."]}}